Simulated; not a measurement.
{"formula": "CaScF5", "space_group": "Immm", "property": "Bader charges", "method": {"name": "r²SCAN, with Bader's analysis of the density", "program": "our DFT code", "known_error": "In our tests on over 100 crystals, our DFT code's and VASP's mean charges of an element differed by 0.01 e in the median, and by about 0.3 e at most, in perchlorates, where our DFT code's match a calculation with all the electrons."}, "notes": ["A Bader charge is not an oxidation state: in a salt it's usually smaller, and in an alloy it also counts how the atoms share the space.", "Our own script averages the atoms' charges, and gives any maximum of the density on a bond between two like atoms of a non-metal or metalloid to those atoms.", "The remaining notes are on the crystal's structure and ground state.", "The gap of a halide in r²SCAN is typically 25 to 35% too narrow, by our tests."], "values": {"mean_charges_e": {"Ca": 1.72, "Sc": 2.26, "F": -0.8}, "mean_basin_volumes_Å3": {"Ca": 12.8, "Sc": 8.0, "F": 17.7}}, "structure": {"cell": {"a": 3.984, "b": 6.712, "c": 8.342}, "sites": [["Ca", "2a", 0, 0, 0], ["Sc", "2c", 0.5, 0.5, 0], ["F", "2d", 0.5, 0, 0.5], ["F", "4h", 0, 0.3028, 0.5], ["F", "4i", 0, 0, 0.2619]], "relaxed_in": "r²SCAN", "starting_structure": "a calculated one from the Alexandria database"}, "ground_state": {"method": "r²SCAN", "program": "our DFT code", "energy_above_hull_meV_per_atom": 56, "magnetic_order": "none"}, "notes_on_the_results": {"notes": ["The basins leave out 2% of the cell, where the density is under 0.001 electrons per bohr³."]}, "run_times": {"this_property": ["Our DFT code, r²SCAN single point with Bader charges (7 atoms, 360 k-points): 8 s on 4 vCPUs (AMD EPYC)."]}}